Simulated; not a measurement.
{"formula": "SrB2S4", "space_group": "P2_1/c", "property": "point defect", "of": {"defect": "interstitial S"}, "method": {"name": "r²SCAN supercell at one k-point, searched from several starting structures in PBEsol, corrected for its size, and set against HSE06's band edges", "program": "VASP 6.6.1, with our DFT code for the band edges and the permittivity, and pydefect 0.10.1 for the correction", "known_error": "This sort of defect wasn't checked systematically, but donors' levels deeper than 0.1 eV were 0.4 eV from measured ones on average, and anion vacancies' 0.6 eV; formation energies were 0.5 eV off for Schottky and Frenkel pairs, nearly all in halides, and a like calculation of neutral oxygen vacancies was 0.8 eV off."}, "notes": ["Charges from +2 to −2 were calculated, in a supercell of 84 atoms whose images lie 10.3 Å apart. There, at one mean-value k-point, away from Γ, VASP relaxed 16 defect structures with PBEsol, and then, with r²SCAN, the best at each charge that the defect held. A relaxation stops, often at its first step in the second functional, once it is predicted to gain under 4 meV more in the first or 8 meV in the second, and that gain is counted. One that runs out of steps may have up to 50 meV left. The size correction (after Kumagai and Oba) uses a static permittivity of 8.4 to 10.9 by axis.", "The remaining notes are on the crystal's structure and ground state.", "The gap in r²SCAN is typically 20 to 30% too narrow, by our tests."], "caution": "Some of these results are doubtful; see the notes after them.", "structure": {"cell": {"a": 6.512, "b": 14.204, "c": 6.12, "beta": 109.98}, "sites": [["Sr", "4e", 0.1889, 0.1032, 0.3043], ["B", "4e", 0.2709, 0.7278, 0.8202], ["B", "4e", 0.4657, 0.5839, 0.5689], ["S", "4e", 0.0857, 0.7389, 0.0062], ["S", "4e", 0.2673, 0.0075, 0.8563], ["S", "4e", 0.3708, 0.5998, 0.8301], ["S", "4e", 0.4724, 0.1957, 0.0609]], "relaxed_in": "r²SCAN", "starting_structure": "a measured one from the Crystallography Open Database"}, "values": {"host_band_gap_eV": 3.83, "stable_charges": [2, 0, -2], "further_charges_may_be_stable": true, "transition_levels": [{"charges": "+2/0", "above_valence_band_eV": 0.06, "below_conduction_band_eV": 3.77}, {"charges": "0/-2", "above_valence_band_eV": 2.99, "below_conduction_band_eV": 0.84}], "formation_energy_with_fermi_level_at_valence_band_top_eV": {"+2": 0.67, "+1": 0.78, "0": 0.78, "-1": 4.06, "-2": 6.76}, "formation_energy_with_fermi_level_in_mid_gap_eV": 0.78, "growth_for_these_energies": {"favours_the_defect": "most", "chemical_potentials_from_elements_at_0_K_eV": {"S": -0.07}, "in_equilibrium_with": ["solid Sr₃B₂S₆ from the Materials Project", "solid BS₂"]}, "opposite_growth": {"chemical_potentials_from_elements_at_0_K_eV": {"S": -0.73}, "in_equilibrium_with": ["solid Sr₃B₂S₆ from the Materials Project", "solid B₆S from our own calculations"], "adds_to_formation_energy_eV": 0.66}, "capture_of_a_carrier": {"charge_before": -2, "captures": "hole", "zero_phonon_line_eV": 2.7, "relaxation_energy_eV": 1.16, "mean_phonon_energy_meV": null, "huang_rhys_factor": null, "classical_barrier_to_nonradiative_capture_eV": null, "emission_peak_if_radiative_eV": 1.54, "emission_width_at_300_K_eV": 0.59}}, "ground_state": {"method": "r²SCAN", "program": "our DFT code", "energy_above_hull_meV_per_atom": 0, "magnetic_order": "none"}, "notes_on_the_results": {"notes": ["Aligned by the mean electrostatic potential, HSE06's valence-band top lies 0.42 eV below r²SCAN's, and its conduction-band bottom 0.27 eV above r²SCAN's, whose gap is 3.13 eV with the supercell's settings. Unless it is said below, a deep level stays put while those edges move, so its depth changes by that edge's shift.", "The level (+2/0) takes more than one electron at once, but there the charge +1 lies 0.05 eV higher, so near that a negative U isn't shown. The level (0/−2) takes more than one electron at once (negative U), and there the charge −1 lies 0.29 eV higher.", "At a charge of −2, it has 1 B at 1.87 Å and 1 Sr at 2.66 Å, and one B atom has moved 1.1 Å towards it. At a charge of 0, it has 1 B at 1.92 Å and 1 S at 2.02 Å, and one S atom has moved 1.1 Å away from it. At a charge of +2, it has 2 S at 2.08 to 2.11 Å.", "From its element at 0 K, whatever else that would form, it costs 0.07 eV less.", "At a charge of −2 the defect can capture a hole from the valence-band top, which frees 2.70 eV. The atoms then rearrange, by 20.6 amu^½ Å in mass-weighted distance, and give 1.16 eV to phonons, so the emission peaks at 1.54 eV. Of that relaxation, 0.21 eV is the correction for the cell's size, mostly for the ions' polarisation beyond it. The motion and its forces are only those within the cell. An atom moves by 1.5 Å or more, so that distance is too long if a like site lies nearer. By the forces that set off that motion, the phonons' mean energy is 23 meV, and so the Huang–Rhys factor is 51. That makes the band 0.38 eV wide at half its height in the cold, and 0.59 eV at 300 K. The two states' parabolas cross 0.51 eV up, which is the classical barrier to capture without light. Any error in HSE06's gap passes into these energies. This capture is at the level (−1/−2), 2.70 eV above the valence-band top and 1.13 eV below the conduction-band bottom. That isn't among the levels above, since the state at a charge of −1 misses being stable by 0.29 eV where it comes nearest. In that state, with one unpaired electron and 82% of the atoms' spin on two S, it has 1 B at 1.90 Å, and one S atom has moved 1.3 Å away from it. One pair of parabolas doesn't describe so long a move, so the phonons' energy, the Huang–Rhys factor and the barrier can't be trusted. In our tests in GaN, this method's emission peaks were 0.15 to 0.9 eV too low.", "That near the valence-band top, and at so high a charge, (+2/0) may not lie in the gap at all, given the error of the correction for the cell's size.", "With the Fermi level less than 0.45 eV below the conduction-band bottom its energy is below zero, so it would form until it had pushed the Fermi level back.", "The level (+2/0) lies inside r²SCAN's own valence band, and would leave the gap if it moved with that edge to HSE06's. By this method, the last electron at a charge of −2 is bound hardly more deeply, if at all, than one that traps itself in the perfect crystal, which gains 0.72 eV with its self-interaction avoided. So it may belong or pass to the host, and that charge may not be stable. Each charge's spin was chosen at a k-point that splits degenerate levels, and in PBEsol unless another came close there, so a higher one may be the true one. Only its likeliest places were calculated, so a lower one may have been missed. Only the nearest neighbours are listed, so longer bonds may be left out. HSE06 often makes so wide a gap too narrow, by a few tenths of an eV or, in the widest, by over 2 eV, so levels may lie further from one edge or both than is given, and one just inside the true gap may be missed. The edges' error also passes into the formation energies of charged states, and of those with a shallow or localised carrier."]}, "run_times": {"this_property": ["Our DFT code, r²SCAN single point (28 atoms, 20 k-points): 17 s on 4 vCPUs (AMD EPYC).", "Our DFT code, HSE06 single point with band energies (28 atoms, 12 k-points, bands at 1 k-point): 1.8 min on 16 vCPUs (AMD EPYC).", "Our DFT code, r²SCAN single point with band energies (28 atoms, 40 k-points, bands at 4 k-points): 12 s on 16 vCPUs (AMD EPYC).", "Our DFT code, r²SCAN DFPT Γ-point phonons, permittivity and Born charges with their ground state (28 atoms, 20 k-points, 80-point k-mesh for the density and further k-points of its own for the field's response): 2.5 min on 16 vCPUs (AMD EPYC).", "pydefect, finite-size charge corrections, 24 runs: 2 to 9 s each on 4 vCPUs, summing to 87 s.", "Its runs, timed or not, include those on the perfect crystal, and any on an element, but not those behind its hull of competing phases."]}}